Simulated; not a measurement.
{"formula": "NiCoMnSe3", "space_group": "P2_1/m", "property": "magnetic moments under pressure", "method": {"name": "r²SCAN+rVV10, from cells of slightly less and more volume with the shape and atoms relaxed, at 0 K", "program": "dft", "known_error": "In our tests of r²SCAN on three strongly magnetic metals, the net moment's fall with pressure was within 12% of the measured one in two of them, but three times too small in YFe₂, and in 29 crystals whose d ln m/d ln V was 1 or more, another meta-GGA found no magnetic order in half, and typically differed by a factor of two in the rest."}, "notes": ["Its molecules, chains or layers are only weakly bound to one another, so the modulus, and any slope per GPa, is rough.", "The remaining notes are on the crystal's structure and ground state.", "Without a U, r²SCAN+rVV10 can turn an insulating sulfide or selenide with moments into a metal, as r²SCAN did GaV₄S₈ in our tests, though most such metals had no gap in HSE06 either.", "r²SCAN+rVV10 can give a metal moments that are too large, or that the real one lacks, and can choose the wrong order."], "structure": {"cell": {"a": 6.816, "b": 3.59, "c": 9.54, "beta": 102.09}, "sites": [["Ni", "2e", 0.0511, 0.25, 0.4222], ["Co", "2e", 0.596, 0.25, 0.0841], ["Mn", "2e", 0.2249, 0.25, 0.7018], ["Se", "2e", 0.5762, 0.25, 0.8335], ["Se", "2e", 0.7292, 0.25, 0.4985], ["Se", "2e", 0.941, 0.25, 0.1723]], "relaxed_in": "r²SCAN+rVV10", "starting_structure": "a calculated one from the Open Quantum Materials Database"}, "values": {"log_moment_slope_with_log_volume": 0.6, "hydrostatic_bulk_modulus_GPa": 28.6}, "ground_state": {"method": "r²SCAN+rVV10", "program": "dft", "energy_above_hull_meV_per_atom": 109, "magnetic_order": "antiferromagnetic"}, "notes_on_the_results": {"notes": ["With 2% less and more volume (steps of 0.02 in ln V), and the shape and atoms relaxed, in the same magnetic order, the pressure changes by +0.62 and −0.53 GPa, which is a bulk modulus of 28.6 GPa. Each 1% of volume changes a by 0.50%, b by 0.17% and c by 0.42%, and the angles too.", "The integral of the spin density's size, which is 1.24 μB per atom, changes by −1.28% when squeezed and by +1.10% when stretched, so d ln m/d ln V is 0.60."]}, "run_times": {"this_property": ["r²SCAN+rVV10 relaxation in a fixed cell, 7 runs (24 atoms, 200 k-points, spin-polarised): from 2.2 min (1 step) to 6.4 min (4 steps) on 16 vCPUs, summing to 28 min."]}}